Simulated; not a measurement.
{"formula": "Cr5Si3", "space_group": "I4/mcm", "property": "dilute substitutional solute", "of": {"solute": "Ir"}, "method": {"name": "r²SCAN supercell, relaxed in a fixed cell and corrected for its strain", "program": "dft", "known_error": "In pure non-magnetic metals, plain r²SCAN missed 22 measured heats of solution by 0.13 eV on average and up to 0.5, 32 changes of volume by 0.6 Å³ and up to 3.8, with transition metals' the worst, and 18 bindings with a vacancy by 0.07 eV and up to 0.2, and all three heats at saturation were 0.3 to 0.7 eV too high; no compound was checked; no magnet was checked in this functional."}, "notes": ["One atom of Ir took the place of one of Cr or Si in an antiferromagnetic supercell of 64 atoms that repeats every 9.3 Å, and the atoms were relaxed in the fixed cell. Each of five unlike sites was calculated.", "An element's sites are numbered in the order in which the structure lists them.", "The remaining notes are on the crystal's structure and ground state.", "A real form can lie above another if it is made at high pressure or temperature. DFT can also misrank two forms, as r²SCAN puts rutile above anatase, and hcp Co above bcc.", "r²SCAN puts the magnetic metals Cr, Fe and Co too low in energy beside many of their compounds, so one that has been made can seem unstable, most of all where that element is among its competing phases.", "r²SCAN can give a metal moments that are too large, or that the real one lacks, and can choose the wrong order."], "caution": "The crystal's structure or ground state is in some doubt; see the notes after the results.", "structure": {"cell": {"a": 9.172, "c": 4.637}, "sites": [["Cr", "4b", 0, 0.5, 0.25], ["Cr", "16k", 0.078, 0.2262, 0], ["Si", "4a", 0, 0, 0.25], ["Si", "8h", 0.1647, 0.6647, 0]], "relaxed_in": "r²SCAN", "starting_structure": "a measured one from the Crystallography Open Database"}, "values": {"replaces": "Cr", "site": ["Cr", "16k", 0.078, 0.2262, 0], "heat_of_solution_from_its_element_eV": -0.65, "chemical_potential_of_the_replaced_atom_for_that_heat_from_its_element_eV": -0.1, "heat_of_solution_at_saturation_eV": 0.83, "change_of_volume_Å3_per_solute_atom": 3.6, "solute_moment_μB": 0.1}, "ground_state": {"method": "r²SCAN", "program": "dft", "energy_above_hull_meV_per_atom": 26, "magnetic_order": "antiferromagnetic"}, "notes_on_the_results": {"notes": ["Its heat of solution on Cr2 is −0.65 eV, counted from fcc Ir (space group Fm-3m), so dissolving it gives off heat. That is for the growth of the host that favours the solute most, with a chemical potential, counted from the element at 0 K, of −0.10 eV for Cr, in equilibrium with solid Cr₃Si from the Materials Project and solid CrSi₂ from the Materials Project. The heat would be −0.59 eV on Cr2, −0.44 eV on Cr1, 0.13 eV on Si1 and 0.69 eV on Si2, in the growth that favours each. At saturation the heat on Cr2 is 0.83 eV, with chemical potentials, counted from the elements at 0 K, of −1.47 eV for Ir and −0.10 eV for Cr, in equilibrium with solid Cr₃Si from the Materials Project, solid CrSi₂ from the Materials Project and solid CrIrSi (structure by analogy). That heat depends on how stable solid CrIrSi really is, for which only a predicted structure was used. The higher the heat at saturation, the less dissolves.", "With the Ir on Cr2, relaxing moves the nearest atoms: 6 Si by 0.03 Å outwards on average; 3 Cr by 0.08 Å outwards. The Ir ends 0.08 Å off the site, and as nearest neighbours has 6 Si at 2.44 to 2.68 Å and 3 Cr at 2.69 to 2.80 Å. By the cell's stress and the host's bulk modulus, each atom of Ir would swell the crystal by 3.6 Å³, or 30% of a mean atom's volume. The Ir has a moment of 0.14 μB. A real solute's may fluctuate or be screened, which this calculation can't show, and its size and heat depend on it. The cell has a net moment of 2.16 μB, along the solute's.", "On Cr2 the Ir would change the volume by +2.3 Å³, has next to no moment, and has 6 Si at 2.44 to 2.68 Å and 5 Cr at 2.69 to 2.88 Å. On Cr1 it would change the volume by +6.6 Å³, has a moment of 0.19 μB, and has 8 Cr at 2.43 to 2.90 Å and 4 Si at 2.45 Å. On Si1 it would change the volume by +13.3 Å³, has next to no moment, and has 2 Si at 2.30 Å and 8 Cr at 2.57 Å. On Si2 it would change the volume by +6.2 Å³, has next to no moment, and has 10 Cr at 2.46 to 2.71 Å.", "No site between the atoms was calculated. Each cell was relaxed again after the Ir had been pushed 0.3 Å off its place, so that no symmetry could hold it. That lowered the cell's energy by 0.04 eV for the lone Ir on Si2, and the results above are for that form. A lower form may still have been missed. Zero-point motion and the entropy of vibrations are left out.", "The remaining notes are on the crystal's structure and ground state.", "The crystal lies 26 meV per atom above another structure of this formula, one built by analogy with a form of Mn₅Si₃, in space group P6_3/mcm.", "In its magnetic order, a distortion strains the crystal by up to 0.6% and shifts atoms by up to 0.04 Å, which is averaged out in the structure that is given."]}, "run_times": {"this_property": ["Choice of a supercell: 3 s on 16 vCPUs (AMD EPYC).", "r²SCAN single point (16 atoms, 960 k-points, spin-polarised): 3.1 min on 16 vCPUs (AMD EPYC).", "r²SCAN single point, 20 runs (spin-polarised): from 71 s (64 atoms, 3×3×3 k-mesh) to 19 min (64 atoms, 240 k-points) on 16 vCPUs (AMD EPYC), summing to 83 min.", "r²SCAN relaxation in a fixed cell, 16 runs (64 atoms, 3×3×3 k-mesh, spin-polarised): from 1.7 min (5 steps) to 20 min (14 steps) on 16 vCPUs (AMD EPYC), summing to 70 min.", "Together these used 41 vCPU-hours.", "Its runs, timed or not, include those on the perfect crystal, but not any shared ones behind its elements' energies and its competing phases."]}}